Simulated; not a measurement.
{"formula": "Cs2NpSnTe4", "space_group": "P2/m", "property": "Mössbauer parameters", "of": {"nucleus": "237Np"}, "method": {"name": "r²SCAN+rVV10", "program": "dft", "known_error": "In our tests its isomer shifts missed 6 measured ones by 6 mm/s on average, of a range of 92."}, "notes": ["The parameters are for atoms at rest. They are calculated with harder PAW data than usual. Velocities are for the γ ray of 59.54 keV. The coupling is eQVzz, for the ground level's tabulated quadrupole moment Q of +3886 mb (Stone, IAEA, INDC(NDS)-0833, 2021).", "The isomer shift is against NpAl₂, from the density at the nucleus by a straight line that is fitted to the measured shifts of 6 sites. So few sites, of which only one is in a metal, make the known error itself unsure. The one of Np(VI) was missed by 16 mm/s when it was left out of the fit. We haven't compared this nucleus's calculated couplings with measured ones.", "Spin–orbit coupling is left out, which can move the gradients at and beside Np, Sn and Te. In our tests it moved some heavy elements' by next to nothing, and Bi's in Bi₂Se₃ by over half.", "The gradients are those of the magnetic state, whose order, uneven filling of the orbitals or slight distortion can give a site a gradient or an asymmetry that the structure's symmetry forbids.", "The remaining notes are on the crystal's structure and ground state.", "A partly filled 5f shell has several states in r²SCAN, and a calculation can end in one that is up to 0.1 eV per atom above the lowest, with another gap and another ranking of the magnetic orders.", "The ground state's moments on neptunium are the spins alone, without the orbital moments that spin–orbit coupling brings. The real moments on neptunium, and their order, may be quite different, or they may vanish.", "r²SCAN+rVV10 can choose the wrong magnetic order, or give one to a crystal that really has none."], "caution": "The crystal's structure or ground state is in some doubt; see the notes after the results.", "structure": {"cell": {"a": 8.035, "b": 4.588, "c": 9.091, "beta": 106.37}, "sites": [["Cs", "1a", 0, 0, 0], ["Cs", "1e", 0.5, 0.5, 0], ["Np", "1f", 0, 0.5, 0.5], ["Sn", "1g", 0.5, 0, 0.5], ["Te", "2m", 0.2227, 0, 0.6887], ["Te", "2n", 0.258, 0.5, 0.3115]], "relaxed_in": "r²SCAN+rVV10", "starting_structure": "a calculated one from the Alexandria database"}, "values": {"sites": {"Np": {"isomer_shift_mm_per_s": 7, "quadrupole_coupling_mm_per_s": null}}}, "ground_state": {"method": "r²SCAN+rVV10", "program": "dft", "energy_above_hull_meV_per_atom": 54, "magnetic_order": "antiferromagnetic"}, "notes_on_the_results": {"notes": ["At Np the calculation gives a quadrupole coupling eQVzz of −17.16 mm/s, from Vzz = −8.77 at 28° to its shortest bond (to Te) and η = 0.65, with Vzz in 10²¹ V/m².", "No quadrupole coupling is given as a value, since the f shell may be partly filled, and this calculation can't be relied on for which of its orbitals are filled.", "No hyperfine field is given, since at Np it usually comes mostly from the 5f electrons' orbital moment, which needs spin–orbit coupling.", "The remaining notes are on the crystal's structure and ground state.", "In r²SCAN+rVV10, a gap as narrow as this crystal's is often half the real one, or less."]}, "run_times": {"this_property": ["r²SCAN+rVV10 single point with electric field gradients (16 atoms, 60 k-points, spin-polarised, 800 eV cutoff): 12 min on 16 vCPUs (Intel Xeon)."]}}